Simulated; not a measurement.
{"formula": "Sr2InRuO6", "space_group": "C2/m", "property": "refractive index and optical absorption", "method": {"name": "r²SCAN by independent particles, moved to HSE06's gap, without excitons, local fields, phonons or spin–orbit coupling", "program": "dft", "known_error": "We have no test on magnets, and in our tests on 54 other crystals with direct gaps over 1.2 eV, it missed the refractive index measured below the gap by 3% on average."}, "notes": ["In a magnet one shift for all transitions is crude, and those within an ion's own shell, which colour many such crystals, are missing.", "Spin–orbit coupling, which is left out, may change the gap and this spectrum.", "The onsets share the error of HSE06's gap. In our one test on a magnet of a 4d or 5d metal HSE06's gap was about 2 eV wider than the measured one, and in 44 magnetic insulators of 3d metals it missed by 0.7 eV on average.", "The remaining notes are on the crystal's structure and ground state.", "r²SCAN can choose the wrong magnetic order, or give one to a crystal that really has none."], "caution": "The crystal's structure or ground state is in some doubt; see the notes after the results.", "structure": {"cell": {"a": 9.804, "b": 5.669, "c": 5.749, "beta": 125.32}, "sites": [["Sr", "4i", 0.2485, 0, 0.7411], ["In", "2a", 0, 0, 0], ["Ru", "2d", 0, 0.5, 0.5], ["O", "4i", 0.2624, 0, 0.1879], ["O", "8j", 0.0411, 0.2593, 0.3043]], "relaxed_in": "r²SCAN", "starting_structure": "a calculated one, made by putting other elements into a structure from the Materials Project or the Crystallography Open Database and relaxing it with the learned potential PET-OMat"}, "values": {"refractive_index_at_long_wavelengths": 2.26, "electronic_permittivity": 5.11, "refractive_index_at_589_nm": 2.41, "refractive_index_at_589_nm_by_polarisation": {"at 9° from a": 2.39, "at 48° from b": 2.4, "at 42° from b": 2.43}, "birefringence_at_long_wavelengths": 0.019, "birefringence_at_589_nm": 0.039, "abbe_number": null, "onset_of_direct_absorption_at_1_per_μm_eV": 2.74, "onset_above_band_gap_eV": 0.15, "onset_of_direct_absorption_at_10_per_μm_eV": 3.04, "direct_absorption_at_589_nm_per_μm": 0, "efficiency_of_an_ideal_solar_cell_0.5_μm_thick_by_direct_absorption_percent": 7.3}, "ground_state": {"method": "r²SCAN", "program": "dft", "energy_above_hull_meV_per_atom": 0, "magnetic_order": "antiferromagnetic"}, "notes_on_the_results": {"notes": ["Every transition is moved up by 1.23 eV, which makes the least direct gap 2.66 eV, as in HSE06. The band gap in HSE06 is 2.59 eV, and without phonons nothing is absorbed between the two.", "The transition across r²SCAN's least direct gap is forbidden or nearly so: its Kane energy 2|p|²/m is under 0.01 eV. No transition at that point up to 3.0 eV higher has a mean Kane energy of 1 eV.", "Some polarisation reaches 1 per μm at 2.71 eV, and at 2.93 eV all of them do, a spread of 0.22 eV. The first polarisation lies at 40° from b and the last at 27° from a, 80° apart.", "Up to 10 eV, the mean ε₂, smoothed by 0.1 eV, has peaks of 3.1 at 3.1 eV, 5.7 at 4.3 eV, 4.6 at 6.0 eV and 4.5 at 7.1 eV.", "The mean index rises by 0.1638 from 656 to 486 nm, for an Abbe number of 8.6, which doesn't count, since the crystal absorbs at or near those wavelengths.", "Sunlight (AM1.5G) offers 5.1 mA/cm² above the band gap of 2.59 eV, of which a film 500 nm thick on a mirror, with no reflection at its front, absorbs 3.5 by direct transitions. With only the radiative loss of a perfect absorber with that gap, a film's efficiency would be 7.3%.", "The remaining notes are on the crystal's structure and ground state.", "Without a U, the gap in r²SCAN of a compound with moments on an open d shell can be several times too narrow.", "The ground state leaves out spin–orbit coupling, which is strong on Ru, and can change or remove the moments, and with them the order and any gap."]}, "run_times": {"this_property": ["HSE06 single point with band energies (20 atoms, 36 k-points, bands at 8 k-points, spin-polarised): 54 s on 16 vCPUs (AMD EPYC).", "r²SCAN single point with independent-particle optics (20 atoms, 192 k-points, 173 bands, k·p interpolation between the k-points, spin-polarised): 2.0 min on 16 vCPUs (AMD EPYC).", "r²SCAN single point with independent-particle optics (20 atoms, 192 k-points, 1 k-point for the optics, 56 empty bands, spin-polarised): 79 s on 16 vCPUs (AMD EPYC).", "Together these used 68 vCPU-minutes."]}}